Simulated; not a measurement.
{"step": "SiH2I2* → SiH2I* + I*", "covered_by": "F*, 8 in the cell, or 5.1 a nm²", "face": "IrSi(011)", "about": "Part of a network of reactions for the thermal atomic layer deposition of IrSi on itself. The slab was cut from the crystal at rev-vdW-DF2's lattice (a = 5.556, b = 3.295, c = 6.265 Å), and is 7.4 Å thick, with its lowest 50% of atoms held and Si outermost. In rev-vdW-DF2 it had the lowest surface energy, by only 1 to 3%, of 38 endings of 9 low-index faces that aren't polar, each in its smallest cell, at chemical potentials midway between those of the film's equilibria with its two neighbouring solids. In rev-vdW-DF2's tests of this slab with Cl, CO and an adatom, a finer k-mesh than the energies' moved an energy of adsorption by up to 0.03 eV (1.6%), and more held layers by 0.07 eV (4.1%), where the percentages are of those energies' mean size.", "method": "Plane-wave PAW DFT in our DFT code. rev-vdW-DF2 made the structures and vibrations, from starts that learned potentials proposed, and r²SCAN+rVV10, optB88-vdW and RPBE are single points on those structures. optB88-vdW is close kin to rev-vdW-DF2, so their agreement shows little. RPBE has no dispersion, so it binds large fragments too weakly, to the slab and to each other. A star marks what is adsorbed. Energies are electronic, with no zero-point energy unless they say so. PET-MAD ran with D3 dispersion. The slab is Ir48Si48, with its lowest 48 atoms held, in a cell of 1.57 nm² by 25 Å, with a dipole correction. Its k-mesh is 2×2 shifted for structures and 2×2 shifted for energies, which are extrapolated from a Gaussian smearing of 0.2 eV. Each energy had a search for lower electronic states. rev-vdW-DF2's also tested for a magnet, and the other methods have spin only where it found one. In a bond or a structure the slab's atoms are marked (s) and the layer's (l), and z is from the slab's highest atom under the layer alone. Atoms count as bonded within 1.22 times the sum of their covalent radii plus 0.1 Å, and hollows of different stacking aren't told apart. Wavenumbers are with the slab held still, so by the reduced mass the stretch of a bond to one of its atoms is too low, by up to about half where that atom is much the lighter. The layer is held still too, so the stretch of a heavy atom's bond to one of its light atoms can be several times too low. The layer's copies are spectators, and whatever the equation names is added to them. Every structure has that same count, which stay whole on the slab but are arranged anew, and its energy is taken against the layer alone, as its own search arranged it, which needn't be the lowest way. What is added can squeeze the spectators into the rest of a small cell, which can cost more than on a wide face at this coverage. Only a metal atom that is added, bare or in a complex, may bond to spectators, and not if one of its ligands is their like. Any other bond to one counts as another species, and so as another step. Whether such a layer would form, or last at a process's temperature, isn't tested here. Each reactant and product is at its lowest found, in a cell of its own with the whole layer. But SiH2I2* was sought by landing the free molecule, so a lower form may lie behind a barrier. A path may pass through such a form, and the values still count from the given one.", "the_layer_alone_in_rev-vdW-DF2": {"copies_by_their_bonds": {"F to 1 Si": 8}}, "search": "The learned potential PET-MAD began 18 scans and 40 guesses with the bonds half made, tried tops in 112 further arrangements of the spectators, and refined the lowest. DFT tried 1 of its lowest paths, and a lower one may exist. Moves between sites, of the spectators too, are taken to be faster than the step.", "known_errors": ["Against 15 barriers of small molecules on Ru, Rh, Ir and NiAl, derived from measurements (three are those of functionals that match molecular beams, one of them RPBE), the mean absolute error was 0.41 eV (46% of the mean size) in rev-vdW-DF2, 0.50 (55%) in r²SCAN+rVV10, 0.35 (39%) in optB88-vdW and 0.16 (18%) in RPBE. On average rev-vdW-DF2 put the 7 from the gas 0.56 eV (77%) too low, the 5 splittings on the surface 0.29 eV (31%) too low and the 3 recombinations 0.28 eV (22%) too high. In rev-vdW-DF2, 29 differences between them of over 0.2 eV (0.87 on average) were 58% off, and 86% had the right sign. So rev-vdW-DF2 missed our pass mark (0.2 eV and 25%, with differences under 50% off and 85% right in sign). RPBE met it. Trends between faces are barely tested. No measured case had a halogen, a precursor or a large ligand, or was on Mo or a silicide.", "That check is of clean faces. Among spectators only two values were checked, water's binding among O on Ru and CO's barrier to burning among O on Rh (with 0.44 of a layer, against the measured 0.5), and the mean absolute error was 0.18 eV (20% of the mean size) in rev-vdW-DF2, 0.33 (37%) in r²SCAN+rVV10, 0.18 (21%) in optB88-vdW and 0.27 (30%) in RPBE. These are too few for a pass.", "A lower arrangement may exist. A fragment that is no step's reactant has seldom had such a start.", "Of 161 random states and tops on covered faces, a search twice as long from another seed found one lower by over 0.1 eV for 29 (18%), by 1.12 eV at most, and only a higher one for 25. It found one for 1 of the 2 that had none.", "In 14 random cases with no spin in the narrower cells, VASP's r²SCAN+rVV10 gave the saddles' heights over their two ends within 0.008 eV of this program's on average (1.0% of their mean size), and 0.04 eV at worst."], "outcome": "The top is a saddle that was converged on DFT's forces, with a negative curvature along its mode. DFT relaxations from its two sides gave the structures before and after it. Those could stop at 0.05 eV/Å, so either may be a shelf and no true minimum.", "top_above_the_reactants_eV": {"covered": {"rev-vdW-DF2": 0.53, "r²SCAN+rVV10": 0.55, "optB88-vdW": 0.64, "RPBE": 0.8, "range": "0.27 eV, 43% of their mean size (0.11 eV without RPBE)"}}, "top_above_the_free_molecule_eV": {"covered": {"rev-vdW-DF2": -0.37, "r²SCAN+rVV10": -0.45, "optB88-vdW": -0.37, "RPBE": 1.37, "range": "1.82 eV, 284% of their mean size (0.08 eV without RPBE)", "signs": "differ, but only by RPBE's"}}, "top_above_the_products_eV": {"covered": {"rev-vdW-DF2": 2.5, "r²SCAN+rVV10": 2.8, "optB88-vdW": 2.3, "RPBE": 2.37, "range": "0.50 eV, 20% of their mean size (0.50 eV without RPBE)"}}, "reaction_energy_eV": {"covered": {"rev-vdW-DF2": -1.97, "r²SCAN+rVV10": -2.26, "optB88-vdW": -1.66, "RPBE": -1.57, "range": "0.69 eV, 37% of their mean size (0.60 eV without RPBE)", "signs": "agree"}}, "rates": {"about": "By transition-state theory, at kT/h over the highest in free energy of the top and the two sides, with no tunnelling, diffusion or count of equivalent paths. Where two fragments meet, a constant is per site, and is to be multiplied by both coverages. The adsorbate's atoms vibrate harmonically on a rigid slab, with imaginary modes and those under 50 cm⁻¹ raised to that, which understates the entropy of what is loosely bound. They leave out the layer's own vibrations and the entropy of its arrangements.", "°C": [200, 300, 400], "forward": {"rev-vdW-DF2_zero_point_change_to_the_top_eV": -0.01, "rev-vdW-DF2_prefactor_over_the_top_at_300_°C_per_s": "1.8e+12", "log10_rate_constant_per_s": {"rev-vdW-DF2": [6.7, 7.7, 8.4], "r²SCAN+rVV10": [6.6, 7.6, 8.3], "optB88-vdW": [5.5, 6.7, 7.6], "RPBE": [3.9, 5.3, 6.4], "range": [2.8, 2.4, 2.0], "range_without_RPBE": [1.2, 1.0, 0.8]}}, "backward": {"rev-vdW-DF2_zero_point_change_to_the_top_eV": 0.02, "rev-vdW-DF2_prefactor_over_the_top_at_300_°C_per_s": "1.8e+13", "log10_rate_constant_per_s": {"rev-vdW-DF2": [-13.6, -8.9, -5.6], "r²SCAN+rVV10": [-16.8, -11.6, -7.9], "optB88-vdW": [-11.4, -7.1, -4.1], "RPBE": [-12.2, -7.7, -4.6], "range": [5.4, 4.5, 3.8], "range_without_RPBE": [5.4, 4.5, 3.8]}}, "from_the_gas": {"about": "Of an ideal gas that is trapped at every collision, and then either leaves or takes this step, on 15 sites a nm². It assumes a free way to where the path begins, which may be a ready hole in the layer, so the real chance may be orders of magnitude lower.", "collisions_per_site_and_s_at_10_Pa": [4800.0, 4400.0, 4000.0], "log10_chance_per_collision_if_the_way_in_is_free": {"rev-vdW-DF2": [-1.5, -2.0, -2.3], "r²SCAN+rVV10": [-0.8, -1.3, -1.7], "optB88-vdW": [-1.5, -2.0, -2.3], "RPBE": [-20.1, -17.3, -15.4], "range": [19.3, 16.0, 13.7], "range_without_RPBE": [0.7, 0.7, 0.6]}}}, "in_rev-vdW-DF2": {"apart": {"SiH2I2*": "I to 1 Ir (×2)", "I*": "I to 2 Ir", "SiH2I*": "Si to 2 Ir; H to 1 Ir; I to 2 Ir"}, "along_the_path": {"before": {"eV_against_the_top_on_the_structures_mesh": -0.54, "parting_Si2–I5_Å": 2.48, "bonded": "I to 1 Ir (×2)"}, "top": {"eV_against_the_top_on_the_structures_mesh": 0.0, "parting_Si2–I5_Å": 2.75, "bonded": "I to 1 Ir; I to 2 Ir"}, "after": {"eV_against_the_top_on_the_structures_mesh": -2.37, "parting_Si2–I5_Å": 3.91, "bonded": "I to 2 Ir (×2); Si to 2 Ir; H to 1 Ir"}}, "at_the_top": {"bonds_to_the_slab_Å": {"I1–Ir(s)": [2.92], "I5–Ir(s)": [2.73, 2.83]}, "own_bonds_Å": {"I1–Si2": 2.48, "Si2–H3": 1.48, "Si2–H4": 1.5, "Si2–I5": 2.75}, "bader_charge_e": 0.56, "bader_charges_e": {"I1": -0.24, "Si2": 1.96, "H3": -0.56, "H4": -0.62, "I5": 0.03}, "work_function_eV": {"the_layer_alone": 6.68, "with_it": 5.83}, "wavenumbers_cm-1": "139i 27 53 64 82 92 114 163 334 415 559 750 928 2110 2230", "to_the_nearest_spectators_Å": ["I1–F(l) 3.04", "I5–F(l) 3.12", "Si2–F(l) 3.20"], "structure_Å": "I1 0.00 0.00 2.05; Si2 2.31 0.88 2.25; H3 3.33 -0.17 2.40; H4 2.17 1.54 3.58; I5 3.00 3.44 1.50; Ir(s) -0.08 1.07 -0.66; Ir(s) 2.07 4.50 -0.96; Ir(s) 4.18 2.56 -0.80; F(l) -2.82 1.01 1.54; F(l) -0.12 3.52 1.67; F(l) 5.39 0.31 1.58"}}, "notes": ["On the clean face, the saddle's mode hardly changes the reacting Si–I distance, so it's mainly another motion, such as a turn, a slide or an approach to the slab.", "In RPBE the reactant lies above the free molecule at this structure, so barriers and rates from that state mean little there."], "doubts": ["The barrier to getting through the layer from the gas has no estimate here, and may be what limits this step.", "Some of these results are doubtful; see the notes after them."], "notes_on_the_results": {"doubts": ["On PET-MAD 10 of 56 starts of SiH2I2* broke up, so it may split where it reaches the slab, as most of those starts put it in a ready hole in the layer. Its state is only the lowest that stayed whole.", "SiH2I* is 0.73 eV higher in rev-vdW-DF2 in the lowest pose found with no bond past the usual limit.", "In rev-vdW-DF2 2 of 4 starts of SiH2I* didn't stay as they were. The lowest of those became SiHI* + H*, 0.14 eV below the given state, which may be short-lived."]}, "run_times": ["a search for a fragment's layers with the learned potential PET-MAD (120 atoms): 2,787 s on 16 vCPUs (AMD EPYC).", "anneals by molecular dynamics, and relaxations with a learned potential, and not DFT (104 atoms): 129 s on one shared H100.", "relaxations with a learned potential, and not DFT (104 atoms): 2 s on one shared H100.", "rev-vdW-DF2 relaxation of a slab in our DFT code, 2 runs (104 atoms): 87 to 118 s each on 16 vCPUs (AMD EPYC, Intel Xeon).", "rev-vdW-DF2 single point on a slab in our DFT code, with a search for lower electronic states, 4 runs (104 to 109 atoms): 55 to 395 s each on 16 vCPUs (AMD EPYC, Intel Xeon).", "a search for a fragment's poses with the learned potential PET-MAD (101 atoms): 644 s on 16 vCPUs (AMD EPYC).", "a search for a step's saddles with the learned potential PET-MAD, 2 runs (101 to 109 atoms): 1,495 to 1,953 s each on 16 vCPUs (AMD EPYC, Intel Xeon).", "a search for a fragment's poses among spectators with the learned potential PET-MAD (109 atoms): 515 s on 16 vCPUs (Intel Xeon).", "rev-vdW-DF2 search for a saddle and its ends in our DFT code, with the learned potential PET-MAD choosing the steps (109 atoms): 715 s on 16 vCPUs (AMD EPYC).", "r²SCAN+rVV10 single point on a slab in our DFT code, with a search for lower electronic states, 2 runs (104 to 109 atoms): 212 to 221 s each on 16 vCPUs (Intel Xeon).", "optB88-vdW single point on a slab in our DFT code, with a search for lower electronic states, 2 runs (104 to 109 atoms): 57 to 58 s each on 16 vCPUs (AMD EPYC, Intel Xeon).", "RPBE single point on a slab in our DFT code, with a search for lower electronic states, 2 runs (104 to 109 atoms): 67 to 82 s each on 16 vCPUs (Intel Xeon).", "rev-vdW-DF2 force constants of an adsorbate by finite differences in our DFT code (109 atoms): 545 s on 16 vCPUs (AMD EPYC)."]}